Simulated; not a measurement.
{"formula": "Rb2FeBr4", "space_group": "P-1", "property": "magnetic ground state among collinear orders", "method": {"name": "r²SCAN+U+rVV10 (U = 2.5 eV on Fe)", "program": "dft", "known_error": "On oxides and halides with a U in our tests, it told rightly whether a magnet has a net moment or is an antiferromagnet in 158 of 184, missed measured ordered moments by 0.3 μB on average, and gave an order to 10 of 11 that really have none. Its competing phases and elements may have used any of our builds. Put on one zero, their energies agreed within 0.13 meV per atom in nine of ten, but about one magnetic run in fifty ended in another state."}, "notes": ["The moments are spins alone, and a site's is that within a sphere whose radius is about 0.4 of its atom's shortest bond.", "A label such as Br4 counts that element's sites, in the structure's order.", "In our tests on five chlorides and bromides, the gap in r²SCAN with a U was up to 1.5 eV too narrow.", "With a U, an order of the d orbitals can distort a crystal far more than it really does."], "caution": "Some of these results are doubtful; see the notes after them.", "values": {"magnetic_order": "antiferromagnetic", "kind_of_order_is_decided_in_this_method": true, "net_moment_μB_per_formula_unit": 0.0, "site_moments_μB": {"Fe": [3.53, -3.53], "Br4": [0.03, -0.03], "Br3": [0.03, -0.03], "Br1": [0.03, -0.03], "Br2": [0.04, -0.04]}, "list_of_orders": [{"order": "the ground state's order (spins opposed in none of the Fe–Fe pairs at 6.05 Å, all at 6.07 Å, none at 6.44 Å, none at 6.96 Å and all at 6.99 Å)", "energy_meV_per_magnetic_atom": -0.9}, {"order": "spins opposed in none of the Fe–Fe pairs at 6.05 Å, all at 6.07 Å, all at 6.44 Å, none at 6.96 Å and all at 6.99 Å", "energy_meV_per_magnetic_atom": -0.9}, {"order": "spins opposed in all of the Fe–Fe pairs at 6.05 Å, none at 6.07 Å, none at 6.44 Å, none at 6.96 Å and all at 6.99 Å", "energy_meV_per_magnetic_atom": -0.9}, {"order": "spins opposed in all of the Fe–Fe pairs at 6.05 Å, none at 6.07 Å, all at 6.44 Å, none at 6.96 Å and all at 6.99 Å", "energy_meV_per_magnetic_atom": -0.8}, {"order": "parallel spins", "energy_meV_per_magnetic_atom": 0}]}, "structure": {"cell": {"a": 7.102, "b": 7.474, "c": 9.741, "alpha": 89.46, "beta": 69.56, "gamma": 89.68}, "sites": [["Rb", "2i", 0.1952, 0.2448, 0.4629], ["Rb", "2i", 0.2992, 0.2526, 0.9147], ["Fe", "2i", 0.2059, 0.7478, 0.7153], ["Br", "2i", 0.0219, 0.9939, 0.2185], ["Br", "2i", 0.0234, 0.5079, 0.2247], ["Br", "2i", 0.3687, 0.7484, 0.4458], ["Br", "2i", 0.4211, 0.7537, 0.8623]], "relaxed_in": "r²SCAN+U+rVV10 (U = 2.5 eV on Fe)", "starting_structure": "a calculated one from the Alexandria database"}, "ground_state": {"method": "r²SCAN+U+rVV10", "program": "dft", "energy_above_hull_meV_per_atom": 11}, "notes_on_the_results": {"notes": ["By their coarse meshes of k-points, the list's energies can be several meV off.", "The lowest orders that were compared lie within 1 meV per magnetic atom of each other, so in this method the crystal would order only below about 10 K, if at all, unless other pairs of spins couple more strongly.", "The crystal's relaxation began in space group P2_1/m with 14 atoms in the primitive cell, and didn't keep that symmetry.", "Spins are parallel out to 6.05 Å, and opposed in all of the Fe–Fe pairs at 6.07 Å and in none at 6.44 Å. The spins form (−1 1 1) layers 2.0 Å apart, two up and two down. With its spins parallel, the net moment is 4.00 μB per formula unit, which counts the spin outside the spheres too.", "This is the lowest state found from 22 collinear starts. The list's distances and energies, per Fe, are from rougher runs with fewer k-points, on the structure relaxed from parallel spins. With the full k-points, and relaxed only where that promised a gain, this state lies 0.9 meV per Fe below parallel spins. Relaxing this order promised next to no gain, so its structure is the one to which the parallel start relaxed. The list leaves out further states, from −0.8 up.", "The electrons with a U may settle in several states, and this is the lowest that a search found in this cell. The orbitals with a U have less symmetry than the starting structure, and the atoms were free to follow. A run that starts from free atoms' orbitals, with high parallel spins, ends instead in another insulating state. That lies 3 meV per atom above the lowest state that a search of the orbitals finds, with both on a starting guess that a learned potential had relaxed and DFT hadn't."]}}